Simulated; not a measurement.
{"formula": "NiPt5Zn6", "space_group": "P2/m", "property": "optical response and colour of a metal", "method": {"name": "r²SCAN", "program": "dft", "known_error": "In our tests on 21 metals, its reflectance near 633 nm missed the measured one by 4 percentage points in the median, but by 19 to 28 in copper, TiN and AuAl₂, and in an earlier test by 38 in VN."}, "notes": ["The spectrum is that of independent particles, without local fields or spin–orbit coupling. The free electrons' damping isn't calculated, but taken as 0.1 eV. The transitions between bands are smeared by 0.1 eV, and their lifetimes, which would smooth peaks and dips, are left out.", "A reflectance is a flat surface's at normal incidence, and the colour is that of its mirror reflection in daylight. They and ε are means over polarisations. The film is free-standing and has that mean ε, and the sunlight is AM1.5G. The sphere is far smaller than the wavelength, and a value for a range is a mean over photon energy.", "The lowest plasmon is taken as the first energy at which ε₁ rises through zero with an ε₂ under 2, or under 5 if that zero is sharp. The strongest peak of energy loss can lie far higher. Over 8 eV ε₁ often grazes zero, so the plasmon can be many eV wide, and another zero could have counted. Its energy hasn't been tested against measurement."], "structure": {"cell": {"a": 4.456, "b": 5.663, "c": 6.619, "beta": 98.04}, "sites": [["Ni", "1a", 0, 0, 0], ["Pt", "1b", 0, 0.5, 0], ["Pt", "2m", 0.3231, 0, 0.6719], ["Pt", "2n", 0.327, 0.5, 0.6653], ["Zn", "2j", 0.5, 0.2446, 0], ["Zn", "4o", 0.1722, 0.2459, 0.3276]], "relaxed_in": "r²SCAN", "starting_structure": "a calculated one from the Alexandria database"}, "values": {"unscreened_plasma_energy_of_free_electrons_eV": 6.88, "least_unscreened_plasma_energy_over_polarisations_eV": 6.09, "polarisation_of_plasmon_and_onset": "in the direction in which the crystal conducts best", "lowest_plasmon_eV": 16.1, "interband_onset_eV": null, "reflectance_percent": {"450 nm": 52, "550 nm": 57, "633 nm": 59, "650 nm": 60}, "permittivity_at_633_nm": {"ε1": -5.5, "ε2": 15}, "interband_ε2": {"0.5 eV": 18, "0.75 eV": 16, "1 eV": 17, "1.25 eV": 16, "1.5 eV": 16, "2 eV": 15, "3 eV": 11, "5 eV": 6.8}, "plasmonic_quality_−ε1/ε2_at_633_nm": 0.36, "colour_CIELAB": {"L*": 80, "a*": 0, "b*": 5, "C*": 5}, "sunlight_absorbed_by_an_opaque_piece_percent": 35, "daylight_through_a_10_nm_film_percent": 30, "width_of_hyperbolic_range_eV": 0.0, "absorption_of_a_small_sphere_in_water_um2_per_um3": {"400 to 700 nm": 19, "700 to 1350 nm": 5.7}, "mean_interband_ε2_from_800_to_2500_nm": 16}, "ground_state": {"method": "r²SCAN", "program": "dft", "energy_above_hull_meV_per_atom": 8, "magnetic_order": "none"}, "notes_on_the_results": {"notes": ["The free electrons' plasma energy is 6.88 eV (8.2 at 38° from a, 6.1 at 30° from c and 6.1 along b). The plasmon is given for light polarised in the direction in which the crystal conducts best. That polarisation's ε₁ first rises through zero at 4.66 eV, but with an ε₂ of 5.5 that is too damped to count as a plasmon. The lowest zero that is sharp, or has little loss, is the plasmon at 16.10 eV.", "For light polarised in the direction in which the crystal conducts best, the ε₂ of the transitions between bands is already over 1 at 0.3 eV, the lowest energy that is looked at, so no onset is given. A clear window, in which it stays under 1 just above the plasmon, is looked for only where the plasmon lies under 5 eV.", "At 633 nm, by axis, ε is −15 + 12i at 40° from a, −1.2 + 17i along b and −0.61 + 17i at 32° from c. Depending on the polarisation, the reflectance runs from 52 to 74%, a contrast of 23 points by the unrounded values.", "The absorption of a small sphere of it in water has no strong, clear peak between 0.5 and 5 eV, but rises to 56 μm² per μm³ by 5 eV. The sphere's plasmon needs ε₁ near −3.5 and a small ε₂.", "From 3.94 eV to 4.65 eV, ε₁ is negative for one polarisation and positive for another, and that is the widest of several such stretches. But to count as hyperbolic it has to be larger in size than ε₂ in both, and no such range is 0.05 eV wide. Within that stretch it comes nearest at 4.46 eV, where ε is −0.75 + 5.3i at 38° from a and 0.98 + 7.0i at 30° from c."]}, "run_times": {"this_property": ["r²SCAN single point with independent-particle optics (12 atoms, 350 k-points, 175-point k-mesh for the optics, 174 bands, k·p interpolation between the k-points): 63 s on 16 vCPUs (AMD EPYC)."]}}